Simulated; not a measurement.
{"formula": "Y5Cu2Bi", "space_group": "I4/mcm", "property": "electric field gradients and quadrupole couplings", "method": {"name": "r²SCAN", "program": "dft", "known_error": "In our tests on 74 crystals, 83 quadrupole couplings of various elements lay typically 10% from the measured ones, and within 25% four times in five, though small ones can be far off."}, "notes": ["The gradients are for atoms at rest. Vzz is the tensor's principal value of largest size. A coupling is the size of eQVzz/h, for the isotope's tabulated quadrupole moment Q (Stone, IAEA, INDC(NDS)-0833, 2021, and for Bi arXiv:2503.19488). A site's number counts its element's sites in the structure's order. The gradients are calculated with harder PAW data than usual, which can change the gradients at elements other than Bi by about a tenth.", "Spin–orbit coupling is left out, which can move the gradients at and beside Bi. In our tests it moved some heavy elements' by next to nothing, and Bi's in Bi₂Se₃ by over half."], "caution": "Some of these results are doubtful; see the notes after them.", "values": {"sites": {"Y1": {"Vzz_1e21_V_per_m2": 7.05, "asymmetry": 0.0}, "Y2": {"Vzz_1e21_V_per_m2": -1.8, "asymmetry": 0.7}, "Cu": {"Vzz_1e21_V_per_m2": 2.49, "asymmetry": 0.02, "isotope": "63Cu", "quadrupole_coupling_size_MHz": 13.2, "highest_NQR_line_MHz": 6.61}, "Bi": {"Vzz_1e21_V_per_m2": -9.41, "asymmetry": 0.0, "Vzz_axis": "along c (towards a neighbouring Y)", "isotope": "209Bi", "quadrupole_coupling_size_MHz": 96.1, "highest_NQR_line_MHz": 16.0}}}, "structure": {"cell": {"a": 7.967, "c": 13.043}, "sites": [["Y", "4c", 0, 0, 0], ["Y", "16l", 0.154, 0.654, 0.1388], ["Cu", "8h", 0.3684, 0.8684, 0], ["Bi", "4a", 0, 0, 0.25]], "relaxed_in": "r²SCAN", "starting_structure": "a calculated one from the Alexandria database"}, "ground_state": {"method": "r²SCAN", "program": "dft", "energy_above_hull_meV_per_atom": 2, "magnetic_order": "none"}, "notes_on_the_results": {"notes": ["By Löwdin's projections, Bi's p orbital along the axis of Vzz holds 1.31 electrons, and the two across it 1.30 each on average. These counts move charge from anions to cations, so they compare only between sites with like neighbours, and to about 0.03 electron. In our tests an imbalance of under 0.2 electron followed the gradient poorly.", "At Y1, Y2 and Cu, a coarser mesh of k-points may change the gradient by up to a quarter, or by 0.04 × 10²¹ V/m² where it is small."]}, "run_times": {"this_property": ["r²SCAN single point with electric field gradients, 2 runs (16 atoms, 800 eV cutoff): 25 s (245 k-points) and 45 s (8×8×8 k-mesh) on 16 vCPUs (AMD EPYC).", "r²SCAN single point (16 atoms, 245 k-points): 14 s on 16 vCPUs (AMD EPYC).", "Together these used 22 vCPU-minutes."]}}